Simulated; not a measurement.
{"formula": "Sr4N2F5", "space_group": "Immm", "property": "phonon spectrum", "method": {"name": "harmonic phonons by finite displacements in r²SCAN", "program": "Our DFT code for the forces and phonopy 4.13 for the interpolation, with our own scripts for the force constants and sums", "known_error": "In our tests of r²SCAN, 11 of 136 crystals with a measured structure had an imaginary mode, and in 7 crystals whose lowest mode was at 20i to 73i cm⁻¹, VASP's lay within 9 cm⁻¹ of it."}, "notes": ["The force constants are from frozen waves at 5 distinct wavevectors, on a superlattice that is at least 7 Å across.", "The electrons are smeared by 0.15 eV, which weakens any anomaly that comes from the Fermi surface.", "The zone's boundary is listed only where a wave doubles the cell.", "The k-points can move a metal's low modes far: in our tests a denser mesh raised one by half in one metal, and made a large imaginary one real in another.", "The spectrum is that of this magnetic state, and weak moments that the real metal lacks could hide an instability.", "The dispersion's lines are in the reciprocal axes of the conventional cell, and run from Γ up to the wave that doubles the primitive cell. A point with * is interpolated, which is least sure for the lowest branches, and can make a real mode imaginary. On a superlattice under 10 Å across, a low mode with * can be off by half or more, as one was in our test of HfVGe.", "A negative frequency is an imaginary one.", "Wavevectors q are in the reciprocal axes of the conventional cell.", "The remaining notes are on the crystal's structure and ground state.", "Without a U, r²SCAN can turn an insulating oxide or halide with moments into a metal.", "r²SCAN can give a metal moments that are too large, or that the real one lacks, and can choose the wrong order."], "caution": "Some of these results are doubtful; see the notes after them.", "values": {"has_imaginary_modes": true, "most_imaginary_frequency_cm-1": -166, "most_imaginary_at": "q = (1/2, 0, 1/2)", "highest_frequency_cm-1": 1230, "optical_frequencies_at_gamma_cm-1": [78, 86, 91, 94, 110, 123, 153, 158, 160, 169, 187, 201, 202, 211, 213, 228, 231, 233, 233, 240, 253, 273, 281, 313, 326, 364, 364, 373, 433, 1230], "frequencies_at_zone_boundary_cm-1": {"q = (1/2, 0, 1/2)": [-166, -142, 98, 106, 111, 115, 119, 134, 140, 142, 143, 154, 160, 160, 165, 194, 199, 205, 211, 224, 228, 234, 237, 238, 270, 288, 289, 306, 330, 393, 402, 420, 1021], "q = (1/2, 1/2, 0)": [-158, -147, 86, 94, 104, 110, 128, 132, 141, 141, 153, 158, 166, 173, 187, 188, 189, 193, 216, 220, 221, 235, 237, 267, 271, 271, 288, 305, 334, 389, 392, 419, 1016], "q = (0, 0, 1)": [38, 52, 55, 60, 83, 101, 110, 115, 130, 144, 151, 164, 169, 181, 186, 192, 199, 213, 217, 229, 233, 233, 233, 250, 279, 288, 309, 326, 363, 364, 377, 463, 1170], "q = (0, 1/2, 1/2)": [50, 55, 76, 76, 97, 103, 116, 125, 134, 139, 142, 148, 151, 190, 193, 195, 198, 211, 212, 219, 230, 231, 237, 260, 271, 303, 309, 325, 363, 364, 398, 447, 1165]}, "dispersion_cm-1": {"(ζ, 0, 0)": {"ζ = 0": [0, 0, 0, 78, 86, 91, 94, 110, 123, 153, 158, 160, 169, 187, 201, 202, 211, 213, 228, 231, 233, 233, 240, 253, 273, 281, 313, 326, 363, 364, 373, 433, 1230], "ζ = 1/2*": [-166, -142, 99, 102, 110, 117, 119, 133, 135, 141, 144, 155, 159, 163, 166, 198, 202, 203, 207, 224, 228, 233, 237, 238, 271, 288, 290, 306, 330, 393, 402, 419, 1021], "ζ = 1": [38, 52, 55, 60, 83, 101, 110, 115, 130, 144, 151, 164, 169, 181, 186, 192, 199, 213, 217, 229, 233, 233, 233, 250, 279, 288, 309, 326, 363, 364, 377, 463, 1170]}, "(0, ζ, 0)": {"ζ = 0": [0, 0, 0, 78, 86, 91, 94, 110, 123, 153, 158, 160, 169, 187, 201, 202, 211, 213, 228, 231, 233, 233, 240, 253, 273, 281, 313, 326, 363, 364, 373, 433, 1230], "ζ = 1/2*": [49, 55, 77, 77, 97, 103, 106, 134, 134, 141, 143, 144, 150, 191, 193, 194, 194, 210, 212, 230, 230, 230, 234, 258, 269, 300, 311, 325, 363, 363, 401, 445, 1165], "ζ = 1": [38, 52, 55, 60, 83, 101, 110, 115, 130, 144, 151, 164, 169, 181, 186, 192, 199, 213, 217, 229, 233, 233, 233, 250, 279, 288, 309, 326, 363, 364, 377, 463, 1170]}, "(0, 0, ζ)": {"ζ = 0": [0, 0, 0, 78, 86, 91, 94, 110, 123, 153, 158, 160, 169, 187, 201, 202, 211, 213, 228, 231, 233, 233, 240, 253, 273, 281, 313, 326, 363, 364, 373, 433, 1230], "ζ = 1/2*": [25, 30, 55, 65, 76, 98, 105, 110, 125, 152, 152, 162, 169, 186, 197, 198, 200, 213, 222, 229, 232, 233, 240, 252, 280, 281, 312, 326, 363, 364, 375, 446, 1201], "ζ = 1": [38, 52, 55, 60, 83, 101, 110, 115, 130, 144, 151, 164, 169, 181, 186, 192, 199, 213, 217, 229, 233, 233, 233, 250, 279, 288, 309, 326, 363, 364, 377, 463, 1170]}}, "density_of_states": {"bin_width_cm-1": 100, "percent_of_modes": [11, 36, 30, 13, 3, 0, 0, 0, 0, 0, 1, 1, 0], "percent_imaginary": 3.4}, "mean_frequency_cm-1": null, "zero_point_energy_meV_per_atom": null, "vibrational_entropy_J_per_K_mol_atoms": null, "isochoric_heat_capacity_J_per_K_mol_atoms": null}, "structure": {"cell": {"a": 3.741, "b": 6.854, "c": 14.886}, "sites": [["Sr", "4g", 0, 0.2577, 0], ["Sr", "4i", 0, 0, 0.2939], ["N", "4i", 0, 0, 0.4549], ["F", "2b", 0, 0.5, 0.5], ["F", "8l", 0, 0.2579, 0.1757]], "relaxed_in": "r²SCAN", "starting_structure": "a calculated one from the Alexandria database"}, "ground_state": {"method": "r²SCAN", "program": "our DFT code", "energy_above_hull_meV_per_atom": 107, "magnetic_order": "ferromagnetic", "kind_of_order_is_decided_in_this_method": false}, "notes_on_the_results": {"notes": ["The imaginary modes weren't calculated again with more k-points, although too few can make one where the bands are steep.", "There are imaginary modes at 2 of the 5 wavevectors that were calculated. The lowest calculated mode is 166i cm⁻¹ at q = (1/2, 0, 1/2). It has 64% of its kinetic energy on Sr and 36% on F. F moves furthest. So in r²SCAN the crystal would distort at 0 K, but that functional can invent such a mode in a magnetic metal. In our test it gave a stable ferromagnet (hcp Co) a mode of about 250i cm⁻¹ in two codes, where PBEsol has a real one at 266 cm⁻¹.", "The sums over the modes don't count as values, since they need every mode to be real. With every imaginary mode, which is 3.4% of all, taken as a real one of the same size, the sums over the zone give a mean frequency of 233 cm⁻¹, a zero-point energy of 43.3 meV per atom, and at 298 K an entropy of 28.6 and a heat capacity of 22.1 J/(K·mol of atoms). The lowest gap in the spectrum runs from 402 to 418 cm⁻¹.", "It's calculated as a metal, without LO–TO splitting, so if the real crystal has a gap, the top of each band of modes may be too low.", "The forces are those of its calculated ferromagnetic order at 0 K.", "The remaining notes are on the crystal's structure and ground state.", "The magnetic order is undecided, since the lowest states are too close to rank with confidence."]}, "run_times": {"this_property": ["Our DFT code, r²SCAN single point, 50 runs (spin-polarised): from 16 s (11 atoms, 384 k-points) to 3.1 min (22 atoms, 192 k-points) on 16 vCPUs, summing to 84 min.", "phonopy, phonon spectrum and thermal properties from given force constants (11 atoms): 2 s on 4 vCPUs (AMD EPYC).", "phonopy, phonon density of states from given force constants (11 atoms): 2 s on 4 vCPUs (AMD EPYC).", "phonopy, phonon dispersion from given force constants (11 atoms): 1 s on 4 vCPUs (AMD EPYC).", "Together these used 22 vCPU-hours."]}}